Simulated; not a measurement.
{"formula": "Zr4BN2", "space_group": "Cmcm", "property": "optical response and colour of a metal", "method": {"name": "r²SCAN", "program": "dft", "known_error": "In our tests on 21 metals, its reflectance near 633 nm missed the measured one by 4 percentage points in the median, but by 19 to 28 in copper, TiN and AuAl₂, and in an earlier test by 38 in VN."}, "notes": ["The spectrum is that of independent particles, without local fields or spin–orbit coupling. The free electrons' damping isn't calculated, but taken as 0.1 eV. The transitions between bands are smeared by 0.1 eV, and their lifetimes, which would smooth peaks and dips, are left out.", "A reflectance is a flat surface's at normal incidence, and the colour is that of its mirror reflection in daylight. They and ε are means over polarisations. The film is free-standing and has that mean ε, and the sunlight is AM1.5G. The sphere is far smaller than the wavelength, and a value for a range is a mean over photon energy.", "The lowest plasmon is taken as the first energy at which ε₁ rises through zero with an ε₂ under 2, or under 5 if that zero is sharp. The strongest peak of energy loss can lie far higher. Over 8 eV ε₁ often grazes zero, so the plasmon can be many eV wide, and another zero could have counted. Its energy hasn't been tested against measurement."], "values": {"unscreened_plasma_energy_of_free_electrons_eV": 2.87, "least_unscreened_plasma_energy_over_polarisations_eV": 2.59, "polarisation_of_plasmon_and_onset": "along a", "lowest_plasmon_eV": 17.34, "interband_onset_eV": null, "reflectance_percent": {"450 nm": 45, "550 nm": 46, "633 nm": 51, "650 nm": 52}, "permittivity_at_633_nm": {"ε1": 0.11, "ε2": 15}, "interband_ε2": {"0.5 eV": 50, "0.75 eV": 34, "1 eV": 35, "1.25 eV": 29, "1.5 eV": 25, "2 eV": 15, "3 eV": 12, "5 eV": 8.4}, "colour_CIELAB": {"L*": 74, "a*": 3, "b*": 2, "C*": 4}, "sunlight_absorbed_by_an_opaque_piece_percent": 47, "daylight_through_a_10_nm_film_percent": 31, "width_of_hyperbolic_range_eV": 0.0, "absorption_of_a_small_sphere_in_water_um2_per_um3": {"400 to 700 nm": 17, "700 to 1350 nm": 5.2}, "mean_interband_ε2_from_800_to_2500_nm": 33}, "structure": {"cell": {"a": 3.328, "b": 10.737, "c": 11.173}, "sites": [["Zr", "4a", 0, 0, 0], ["Zr", "4c", 0, 0.445, 0.25], ["Zr", "8f", 0, 0.2703, 0.6153], ["B", "4c", 0, 0.1077, 0.25], ["N", "8f", 0, 0.365, 0.0635]], "relaxed_in": "r²SCAN", "starting_structure": "a calculated one from the Alexandria database"}, "ground_state": {"method": "r²SCAN", "program": "dft", "energy_above_hull_meV_per_atom": 56, "magnetic_order": "none"}, "notes_on_the_results": {"notes": ["The free electrons' plasma energy is 2.87 eV (3.3 along a, 2.7 along b and 2.6 along c). The plasmon is given for light polarised along a, where the crystal conducts best. That polarisation's ε₁ first rises through zero at 0.72 eV, but with an ε₂ of 39 that is too damped to count as a plasmon. The lowest zero that is sharp, or has little loss, is the plasmon at 17.34 eV.", "For light polarised along a, the ε₂ of the transitions between bands is already over 1 at 0.3 eV, the lowest energy that is looked at, so no onset is given. A clear window, in which it stays under 1 just above the plasmon, is looked for only where the plasmon lies under 5 eV.", "At 633 nm, by axis, ε is −4.2 + 14i along a, −2.0 + 17i along b and 6.5 + 15i along c. Depending on the polarisation, it reflects 55% along a, 53% along b and 44% along c, a contrast of 11 points.", "The absorption of a small sphere of it in water has no strong, clear peak between 0.5 and 5 eV, but rises to 47 μm² per μm³ by 5 eV. The sphere's plasmon needs ε₁ near −3.5 and a small ε₂.", "From 1.13 eV to 2.33 eV, ε₁ is negative for one polarisation and positive for another, and that is the widest of several such stretches. But to count as hyperbolic it has to be larger in size than ε₂ in both, and no such range is 0.05 eV wide. Within that stretch it comes nearest at 1.87 eV, where ε is −5.7 + 16i along a, −2.7 + 19i along b and 5.7 + 16i along c."]}, "run_times": {"this_property": ["r²SCAN single point with independent-particle optics (14 atoms, 324 k-points, 102 empty bands): 35 min on 4 vCPUs (AMD EPYC)."]}}